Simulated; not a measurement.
{"formula": "Zr4SiC3", "space_group": "P6_3/mmc", "property": "surface energy and work function", "of": {"face": "(1 0 -1 2)", "termination": "half a plane of Zr, with C at 1.22 Å, Si at 1.39 Å, half a plane of Zr at 1.85 Å, ZrC at 2.50 Å, half a plane of Zr at 2.82 Å, Zr at 3.11 Å, 2 C at 3.74 Å, C at 4.04 Å, Si at 4.21 Å, Zr at 4.38 Å, half a plane of Zr at 4.67 Å and ZrC at 4.98 Å beneath it as cut"}, "method": {"name": "r²SCAN on a slab", "program": "dft", "known_error": "In our r²SCAN tests, work functions were 0.2 eV too low on average and up to 0.7 (37 faces of 16 crystals), and five elements' mean surface energies within 21% of measurement; compounds' are untested."}, "notes": ["The surface stress is rough: in our test on one face of a metal, it went from 0.8 to 1.9 N/m with the mesh and the thickness.", "The cut isn't flat, but goes round some atoms.", "The cut breaks 33.6 Zr–Zr (3.27 to 3.35 Å), 14.4 Zr–C (2.27 to 2.41 Å) and 7.2 Zr–Si (2.85 Å) bonds per nm², for the two new faces together.", "The slab is bare and stoichiometric. A learned potential (PET-OMat) chose its cut and starting positions, from which r²SCAN relaxed it, with its middle held. A reconstruction may have been missed, and no other thickness was tried."], "structure": {"cell": {"a": 3.348, "c": 24.207}, "sites": [["Zr", "4e", 0, 0, 0.1638], ["Zr", "4f", "1/3", "2/3", 0.0545], ["Si", "2c", "1/3", "2/3", 0.25], ["C", "2a", 0, 0, 0], ["C", "4f", "1/3", "2/3", 0.6143]], "relaxed_in": "r²SCAN", "starting_structure": "a calculated one from the Open Quantum Materials Database", "slab": {"atoms": 64, "thickness_A": 11.3, "surface_cell": {"a": 3.35, "b": 24.89, "gamma": 90.0}}}, "values": {"surface_energy_J_per_m2": 2.3, "work_function_eV": 3.4, "tensile_surface_stress_averaged_over_directions_N_per_m": 2.9, "outer_atoms_move_out_from_slab_middle_A": {"Zr": -0.15}}, "ground_state": {"method": "r²SCAN", "program": "dft", "energy_above_hull_meV_per_atom": 54, "magnetic_order": "none"}, "run_times": {"this_property": ["The learned potential PET-OMat, first guess at the structure, which DFT may not use (16 atoms): 13 s on 4 vCPUs (AMD EPYC).", "The learned potential PET-OMat, screening and relaxations of candidate slabs, 4 runs: from 50 s (at most 112 atoms, 1 face) to 3.8 min (at most 200 atoms, 4 faces) on 16 vCPUs (AMD EPYC), summing to 9.2 min.", "r²SCAN relaxation in a fixed cell, 2 runs (cell with vacuum): 72 s (32 atoms, 77 k-points, 7 steps) and 98 s (64 atoms, 22 k-points, 6 steps) on 16 vCPUs.", "r²SCAN relaxation in a fixed cell (64 atoms, 22 k-points, cell with vacuum, 7 steps): 7 s on one H100 GPU.", "r²SCAN single point, 4 runs: from 39 s (16 atoms, 1,173 k-points) to 76 s (32 atoms, 170 k-points, cell with vacuum) on 16 vCPUs (AMD EPYC), summing to 3.7 min.", "r²SCAN single point, 2 runs: 4 s (32 atoms, 510 k-points) and 6 s (64 atoms, 51 k-points, cell with vacuum) on one H100 GPU.", "Together these used 4.2 vCPU-hours and 17 s of an H100.", "These runs were for 3 cuts of its faces together."]}}